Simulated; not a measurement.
{"formula": "Zr2CuSb3", "space_group": "P-4m2", "property": "electric field gradients and quadrupole couplings", "method": {"name": "r²SCAN", "program": "dft", "known_error": "In our tests on 74 crystals, 83 quadrupole couplings of various elements lay typically 10% from the measured ones, and within 25% four times in five, though small ones can be far off."}, "notes": ["The gradients are for atoms at rest. Vzz is the tensor's principal value of largest size. A coupling is the size of eQVzz/h, for the isotope's tabulated quadrupole moment Q (Stone, IAEA, INDC(NDS)-0833, 2021). A site's number counts its element's sites in the structure's order.", "Spin–orbit coupling is left out, which can move the gradients at and beside Sb. In our tests it moved some heavy elements' by next to nothing, and Bi's in Bi₂Se₃ by over half."], "caution": "Some of these results are doubtful; see the notes after them.", "values": {"sites": {"Zr": {"Vzz_1e21_V_per_m2": -2.58, "asymmetry": 0.36, "isotope": "91Zr", "quadrupole_coupling_size_MHz": 11.0, "highest_NQR_line_MHz": 3.21}, "Cu": {"Vzz_1e21_V_per_m2": 4.4, "asymmetry": 0.0, "Vzz_axis": "along c", "isotope": "63Cu", "quadrupole_coupling_size_MHz": 23.4, "highest_NQR_line_MHz": 11.7}, "Sb1": {"Vzz_1e21_V_per_m2": -18.0, "asymmetry": 0.0, "isotope": "121Sb", "quadrupole_coupling_size_MHz": 236, "highest_NQR_line_MHz": 70.9}, "Sb2": {"Vzz_1e21_V_per_m2": 8.39, "asymmetry": 0.64, "isotope": "121Sb", "quadrupole_coupling_size_MHz": 110, "highest_NQR_line_MHz": 30.9}}}, "structure": {"cell": {"a": 3.926, "c": 8.633}, "sites": [["Zr", "2g", 0, 0.5, 0.2634], ["Cu", "1a", 0, 0, 0], ["Sb", "1b", 0.5, 0.5, 0], ["Sb", "2g", 0, 0.5, 0.6232]], "relaxed_in": "r²SCAN", "starting_structure": "a measured one from the Crystallography Open Database"}, "ground_state": {"method": "r²SCAN", "program": "dft", "energy_above_hull_meV_per_atom": 65, "magnetic_order": "none"}, "notes_on_the_results": {"notes": ["By Löwdin's projections, Cu's d orbitals hold 9.73 electrons, and dxy + dx²−y² − (dxz + dyz)/2 − dz² is −0.02, with z along the axis of Vzz. These counts move charge from anions to cations, so they compare only between sites with like neighbours, and to about 0.03 electron. A positive imbalance makes Vzz more positive, but uneven p orbitals, which aren't counted, often outweigh it.", "At Zr, Sb1 and Sb2, a coarser mesh of k-points may change the gradient by up to a quarter, or by 0.04 × 10²¹ V/m² where it is small."]}, "run_times": {"this_property": ["r²SCAN single point with electric field gradients (6 atoms, 2,904 k-points): 33 s on 16 vCPUs (AMD EPYC).", "r²SCAN single point with electric field gradients (6 atoms, 1,440 k-points): 49 s on 4 vCPUs (Intel Xeon).", "r²SCAN single point (6 atoms, 648 k-points): 14 s on 4 vCPUs (AMD EPYC).", "Together these used 13 vCPU-minutes."]}}